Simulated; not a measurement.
{"material": "amorphous Ge₂₂Si₁₄Se₅₂Te₁₂", "nominal_atomic_percent": {"Ge": 22.0, "Se": 52.0, "Si": 14.0, "Te": 12.0}, "how_its_cells_were_made": "A learned potential (a NEP) cooled 6 melts of about 100 atoms (starting temperature 1200 K) at 0.7 K/ps, under 0.3 GPa, and another, PET-MAD, annealed them. VASP, in r²SCAN+rVV10 without spin, then relaxed each glass's atoms and volume at 0 K. The melts were cooled under a load, which was chosen to bring six trial glasses near their measured densities. So fast a quench leaves more disorder than a real glass has, and the composition may really crystallise or unmix.", "cell": "Number 2 of 6. One cell's values scatter about the glass's.", "atoms_in_the_cell": {"Ge": 22, "Se": 52, "Si": 14, "Te": 12}, "structure": {"method": "A learned potential's quench, last relaxed in r²SCAN+rVV10 by our DFT code.", "cubic_cell_side_angstrom": 14.537, "positions_angstrom": {"Ge": [[0.46, 11.78, 8.15], [6.35, 11.43, 12.99], [11.1, 2.5, 12.91], [5.18, 7.9, 7.97], [1.43, 9.99, 5.1], [12.24, 0.41, 10.51], [6.26, 4.53, 13.63], [10.46, 14.18, 3.4], [14.35, 9.85, 13.92], [4.5, 4.08, 4.5], [3.98, 0.95, 12.11], [0.95, 13.84, 13.74], [12.98, 1.04, 1.89], [12.39, 11.71, 8.33], [8.69, 12.54, 0.93], [0.73, 12.57, 11.56], [12.65, 8.6, 2.86], [5.77, 10.69, 2.03], [5.68, 3.59, 10.48], [7.18, 13.34, 4.06], [5.11, 3.88, 6.9], [0.57, 6.58, 13.03]], "Se": [[7.93, 5.58, 0.44], [3.4, 6.16, 4.19], [0.68, 1.39, 5.89], [7.39, 7.68, 8.87], [6.64, 0.79, 5.28], [11.97, 0.68, 8.16], [6.63, 9.11, 12.48], [14.33, 3.04, 2.52], [6.48, 3.91, 3.19], [4.79, 8.52, 2.26], [5.22, 11.99, 3.94], [12.25, 9.36, 9.11], [6.18, 5.73, 11.64], [13.43, 0.48, 13.97], [10.21, 0.68, 11.66], [1.76, 13.27, 9.57], [4.24, 4.66, 0.33], [0.83, 4.39, 13.91], [11.54, 6.06, 0.04], [7.44, 14.33, 1.9], [1.67, 12.39, 6.08], [3.5, 2.26, 3.4], [5.11, 12.62, 7.65], [9.85, 4.58, 3.78], [12.01, 9.77, 13.5], [7.47, 0.21, 9.1], [2.71, 6.81, 12.01], [13.09, 6.27, 3.62], [3.21, 3.29, 11.29], [14.26, 6.41, 7.76], [10.68, 7.01, 6.53], [9.49, 3.97, 12.02], [9.74, 7.56, 11.96], [7.26, 7.13, 5.03], [1.42, 14.21, 2.95], [1.36, 9.51, 8.2], [5.02, 12.52, 11.31], [10.23, 8.39, 3.26], [12.77, 3.68, 6.04], [2.82, 0.6, 14.31], [4.79, 9.2, 5.99], [8.38, 12.64, 13.12], [11.3, 4.43, 9.13], [4.46, 9.54, 9.54], [8.03, 10.34, 1.61], [0.41, 7.85, 0.49], [8.04, 11.16, 9.64], [0.18, 2.99, 9.2], [10.95, 12.7, 1.41], [13.43, 6.9, 11.42], [4.7, 11.66, 0.15], [9.17, 12.41, 4.77]], "Si": [[12.68, 2.86, 8.18], [2.91, 4.76, 13.03], [10.96, 6.54, 4.28], [11.81, 7.58, 12.88], [5.94, 0.18, 7.36], [6.64, 9.4, 10.21], [5.14, 7.65, 4.35], [7.81, 4.92, 4.72], [0.28, 13.9, 4.92], [6.44, 12.74, 9.51], [12.19, 5.5, 7.3], [9.59, 5.77, 13.41], [1.28, 1.85, 3.71], [13.83, 8.63, 7.68]], "Te": [[4.01, 1.72, 7.86], [12.66, 12.42, 11.06], [13.29, 9.77, 5.47], [6.45, 1.99, 12.83], [12.5, 13.12, 4.97], [10.89, 2.46, 0.93], [14.52, 11.94, 1.01], [1.9, 10.54, 2.46], [3.86, 5.67, 8.35], [13.9, 2.2, 11.56], [1.53, 10.16, 12.02], [7.69, 3.93, 7.07]]}}, "density": {"method": "The volume that VASP's r²SCAN+rVV10 gave after the learned potential's quench.", "known_error": "It was about 4% under the measured density in 32 chalcogenide glasses and films.", "g_per_cm3": 4.12}, "thermal_conductivity": {"method": "Calculated by the harmonic theory of Allen and Feldman, in r²SCAN+rVV10 without spin, by our plane-wave PAW DFT code. That relaxed the cell's atoms again at its volume, to 0.003 eV/Å, and found its force constants by perturbation theory, at 300 eV and Γ. They were interpolated to 4×4×4 wavevectors, with the long-ranged forces of the Born charges. A mode's diffusivity sums its couplings to the others by the heat flux, and we gave that sum's delta function a Gaussian's standard deviation of 0.42 meV, which is four spacings of the lower half of the modes. The modes have Bose–Einstein statistics, and the structure is frozen at every temperature. Anharmonicity, the long free paths of sound waves, any electrons' heat and a film's interfaces are left out.", "known_error": "It usually reads low, and it failed its check on changes. For about 35 chalcogenide glasses and films at room temperature, it gave a median of about 0.75 of the measured value, and 0.6 to 1.15 for eight in ten. Most bulk selenides read about 0.7, as did Ge₂Sb₂Te₅, the best-measured film, while one laboratory's films and two Te-rich glasses mostly read high. It followed the changes among bulk Ge–Ga–Se glasses, but among like tellurides it did worse than assuming none. Other temperatures are unchecked, and many such glasses soften or crystallise below 600 K.", "at_300_k_w_per_m_k": 0.145, "along_x_y_and_z_at_300_k_w_per_m_k": [0.123, 0.155, 0.159], "by_temperature_w_per_m_k": {"100 K": 0.131, "150 K": 0.139, "200 K": 0.142, "250 K": 0.144, "300 K": 0.145, "400 K": 0.147, "500 K": 0.147, "600 K": 0.148}}, "dielectric_response": {"method": "Perturbation theory in r²SCAN+rVV10 by our DFT code, on one shifted k-point, with the ions' part from the harmonic modes at Γ. One soft mode can dominate that part in a cell.", "known_error": "These weren't checked against measurements, and defect levels in a quenched cell's gap can inflate them. In 99 chalcogenide cells the electronic constant was a median 6% above that of a method in VASP, and the static one 9%. In this cell, the program warned that the k-points may be too few for this response.", "electronic_dielectric_constant": 7.38, "static_dielectric_constant": 10.8, "mean_born_charges_e": {"Ge": 2.1, "Se": -1.38, "Si": 2.45, "Te": -0.73}}, "run_times": ["r²SCAN+rVV10 relaxation, perturbation theory with a field and Allen–Feldman sums in our DFT code (100 atoms): 1,076 s on 16 vCPUs (AMD EPYC)."]}